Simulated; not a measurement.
{"formula": "Na3SbSe4", "space_group": "I-43m", "property": "piezoelectric response", "method": {"name": "r²SCAN+rVV10, from the Berry phases and stresses of strained cells, the Born charges and the vibrations at Γ, at 0 K, with the response to a field in r²SCAN", "program": "dft", "known_error": "In our tests of r²SCAN on three crystals like wurtzite, d₃₃ was 2 to 20% from the measured one, and a soft crystal's coefficients, or those whose electrons' and atoms' parts largely cancel, can be much further off."}, "notes": ["The coefficients are the independent ones of one domain, in Voigt's notation, with x along a and y in the plane of a and b. e is for a held strain, and d for a free crystal. Both change sign in the inverted crystal.", "The values leave out spin–orbit coupling.", "The remaining notes are on the crystal's structure and ground state.", "The gap in r²SCAN+rVV10 is typically 20 to 30% too narrow, by our tests."], "caution": "Some of these results are doubtful; see the notes after them.", "structure": {"cell": {"a": 7.425}, "sites": [["Na", "6b", 0, 0.5, 0.5], ["Sb", "2a", 0, 0, 0], ["Se", "8c", 0.1936, 0.1936, 0.1936]], "relaxed_in": "r²SCAN+rVV10", "starting_structure": "a measured one from the Crystallography Open Database"}, "values": {"largest_longitudinal_e_C_per_m2": 0.86, "largest_longitudinal_d_pC_per_N": null, "largest_shear_d_pC_per_N": null, "size_of_hydrostatic_d_pC_per_N": 0.0, "largest_longitudinal_g_mV_m_per_N": 412, "largest_thickness_coupling_k2_percent": 17.9, "largest_shear_thickness_coupling_k2_percent": null, "largest_clamped_film_e31f_C_per_m2": 1.28, "largest_harvesting_figure_GPa": null, "e_C_per_m2": {"e14": -0.75}, "d_pC_per_N": null, "elastic_constants_GPa": {"C11": 39.4, "C12": 16.6, "C44": 4.2}}, "ground_state": {"method": "r²SCAN+rVV10", "program": "dft", "energy_above_hull_meV_per_atom": 0, "magnetic_order": "none"}, "notes_on_the_results": {"notes": ["Strain coefficient, for a free crystal, as calculated but too unsure to count: d₁₄ = −176 pC/N.", "The longitudinal e is largest in size along [111], at −0.86 C/m². Of that, −0.21 comes from the electrons with the atoms held, and −0.65 from the atoms' shifts, to which the vibration at 63 cm⁻¹ (83% Na and 10% Sb, by kinetic energy) gives −0.63.", "A plate's most nearly longitudinal thickness vibration has a coupling k² of up to 17.9%, with the plate's normal along [111]. Along it, the static permittivity with the cell held is 13.0, and the stiffness against stretching is 30 GPa. A shear thickness vibration's k² is too unsure to count as a result, since a small error in the forces would change it by more than a quarter.", "In a film that its substrate holds in the plane, the transverse coefficient e₃₁,f, which is the charge on its faces for a stretch in the plane, is up to 1.28 C/m² in size, with the film's normal along (x, y, z) = (0.40, 0.40, 0.82). With that normal, e₃₁,f is +1.28 C/m² for a stretch along (x, y, z) = (0.71, −0.71, 0.00), against +0.51 for one across that. Of the +1.28, +0.31 comes from the electrons with the atoms held, and +0.97 from the atoms' shifts, to which the vibration at 63 cm⁻¹ (83% Na and 10% Sb, by kinetic energy) gives +0.93. Its square over the permittivity is too unsure to count as a result, since a small error in the forces would change that by more than a quarter.", "The strain coefficients d are too unsure to count one by one, since together they would change by more than a quarter with C₁₁, C₂₂, … C₆₆ each 1 GPa stiffer and the vibrations stiffer by their likely error. Most of that change comes from the vibrations, the lowest of which is at 63 cm⁻¹. So stiffened, the largest longitudinal d would be 60.5 pC/N and the largest shear coefficient would be 105 pC/N. A plate's largest voltage coefficient g is less sensitive, and is 412 mV m/N in size, with the field along [111]. The crystal isn't polar, so an equal pressure on all sides gives no polarisation.", "Those oversensitive figures came out as follows: the shear k² 53.5%, e₃₁,f²/ε 10.6 GPa, the largest longitudinal d 101.8 pC/N and the largest shear coefficient 176.4 pC/N."]}, "run_times": {"this_property": ["r²SCAN+rVV10 finite-difference Γ-point phonons with their ground state (8 atoms, 5×5×5 k-mesh): 23 s on 16 vCPUs (AMD EPYC).", "r²SCAN DFPT permittivity and Born charges with their ground state (8 atoms, 5×5×5 k-mesh, further k-points of its own for the field's response): 19 s on 4 vCPUs (Intel Xeon 6975P-C).", "r²SCAN+rVV10 single point with Berry-phase polarisation, 3 runs (8 atoms, 5×5×5 k-mesh): 10 to 17 s each on 4 vCPUs (AMD EPYC), summing to 39 s.", "Together these used 10 vCPU-minutes."]}}